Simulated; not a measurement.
{"material": "amorphous Si₈₄Zr₁₆ oxynitride with 29% N", "nominal_atomic_percent": {"N": 18.44, "O": 45.15, "Si": 30.58, "Zr": 5.83}, "how_its_cells_were_made": "The learned potential PET-MAD-S 1.6 cooled 6 melts of about 98 atoms (starting temperature 4000 to 4300 K) at 88 to 95 K/ps, with its pressure corrected to DFT's, to 45% of their starting temperature, and then to 300 K in a few ps. VASP, in r²SCAN+rVV10 without spin, then relaxed each glass's atoms and volume at 0 K. Springs kept the hot anions from pairing. So fast a quench leaves more disorder than a real glass has, and the composition may really crystallise or unmix.", "cell": "Number 3 of 6. One cell's values scatter about the glass's.", "atoms_in_the_cell": {"N": 18, "O": 43, "Si": 30, "Zr": 5}, "structure": {"method": "A learned potential's quench, last relaxed in r²SCAN+rVV10 by our DFT code.", "cubic_cell_side_angstrom": 10.85, "positions_angstrom": {"N": [[6.3, 1.47, 7.41], [3.73, 0.97, 7.98], [7.25, 0.39, 2.64], [10.31, 3.1, 8.06], [4.25, 2.04, 5.68], [4.96, 9.73, 2.4], [0.62, 5.22, 6.54], [2.28, 3.49, 7.17], [9.02, 3.54, 10.13], [5.32, 4.7, 1.61], [6.22, 7.31, 10.85], [7.41, 9.53, 0.43], [7.58, 8.71, 4.9], [0.2, 2.32, 5.53], [4.15, 5.46, 10.43], [4.42, 1.42, 2.92], [6.23, 3.24, 10.11], [2.11, 4.17, 1.64]], "O": [[1.38, 6.19, 0.07], [3.66, 2.77, 0.01], [9.1, 6.41, 5.72], [9.74, 10.05, 8.61], [4.15, 7.78, 4.39], [7.79, 8.67, 7.51], [10.38, 7.78, 7.49], [10.3, 1.15, 10.29], [1.81, 0.03, 6.2], [8.95, 3.76, 4.29], [10.49, 5.58, 2.07], [3.44, 5.9, 6.08], [1.09, 0.69, 8.53], [2.49, 9.13, 2.77], [1.06, 3.22, 10.23], [2.62, 9.46, 8.37], [9.28, 5.59, 8.14], [5.53, 9.75, 6.89], [0.88, 9.6, 10.32], [4.33, 7.19, 1.86], [5.35, 5.48, 4.29], [7.51, 3.79, 7.79], [8.67, 7.1, 1.11], [5.55, 10.37, 9.41], [7.7, 3.47, 1.71], [7.84, 1.3, 0.2], [4.78, 3.57, 7.92], [1.74, 1.44, 1.19], [2.34, 6.04, 8.45], [8.05, 6.13, 3.42], [3.35, 10.2, 0.13], [3.15, 7.86, 10.23], [2.14, 1.18, 3.97], [6.52, 2.89, 4.79], [8.82, 7.81, 9.65], [5.98, 0.27, 4.82], [9.66, 7.86, 3.49], [10.75, 10.68, 4.37], [8.59, 1.14, 5.07], [5.83, 7.22, 6.34], [2.01, 6.39, 2.77], [9.48, 10.48, 1.91], [3.03, 3.65, 4.13]], "Si": [[8.94, 4.07, 8.5], [6.23, 2.96, 8.37], [3.94, 8.44, 2.92], [3.7, 2.54, 7.21], [9.18, 8.57, 8.3], [5.69, 0.26, 3.19], [2.73, 6.28, 9.99], [0.96, 0.78, 5.05], [6.64, 8.67, 6.37], [10.15, 6.25, 6.95], [9.46, 2.44, 4.94], [2.34, 0.06, 7.71], [7.7, 2.91, 0.19], [5.3, 0.14, 7.96], [3.52, 2.13, 4.18], [2.29, 5.25, 7.04], [2.12, 2.88, 0.58], [5.92, 1.66, 5.67], [9.35, 6.63, 2.42], [10.48, 2.67, 9.74], [4.74, 6.58, 5.34], [1.21, 5.59, 1.6], [0.6, 3.44, 6.82], [0.04, 10.75, 9.48], [8.06, 0.04, 1.2], [5.17, 6.25, 0.75], [7.81, 7.94, 0.05], [8.49, 7.34, 4.58], [4.82, 3.91, 0.06], [2.44, 9.29, 9.99]], "Zr": [[3.52, 5.1, 2.95], [2.92, 0.12, 2.08], [5.39, 9.28, 0.2], [6.99, 4.21, 3.41], [8.8, 10.34, 3.82]]}}, "density": {"method": "The volume that VASP's r²SCAN+rVV10 gave after the learned potential's quench.", "known_error": "It was 4% from the measured density (root mean square) in 45 oxide glasses and dense films.", "g_per_cm3": 2.91}, "thermal_conductivity": {"method": "Calculated by the harmonic theory of Allen and Feldman, in r²SCAN+rVV10 without spin, by our plane-wave PAW DFT code. That relaxed the cell's atoms again at its volume, to 0.003 eV/Å, and found its force constants by perturbation theory, at 500 eV and Γ. They were interpolated to 4×4×4 wavevectors, with the long-ranged forces of the Born charges. A mode's diffusivity sums its couplings to the others by the heat flux, and we gave that sum's delta function a Gaussian's standard deviation of 1.6 meV, which is four spacings of the lower half of the modes. The modes have Bose–Einstein statistics, and the structure is frozen at every temperature. Anharmonicity, the long free paths of sound waves, any electrons' heat and a film's interfaces are left out.", "known_error": "It usually reads low, and it failed its check on films. For about 55 bulk oxide glasses at room temperature, it gave a median 0.8 of the measured value, and 0.65 to 1.1 for eight in ten. About a quarter of those were measured as diffusivities, which we multiplied by our own heat capacities. For 19 oxide and nitride films the median was 0.8 too, but that range was 0.5 to 1.6, and it predicted the changes between one laboratory's films no better than assuming none. In–Zn and In–Ga–Zn oxides read 0.45 to 0.75, and no oxide of Hf or Zr could be checked. Other temperatures are nearly unchecked, and the cold values can be much lower still, as Si₃N₄'s was at 100 K.", "at_300_k_w_per_m_k": 0.933, "along_x_y_and_z_at_300_k_w_per_m_k": [1.0, 0.874, 0.92], "by_temperature_w_per_m_k": {"100 K": 0.431, "150 K": 0.62, "200 K": 0.755, "250 K": 0.856, "300 K": 0.933, "400 K": 1.04, "500 K": 1.11, "600 K": 1.15}}, "dielectric_response": {"method": "Perturbation theory in r²SCAN+rVV10 by our DFT code, on a shifted 2×2×2 mesh, with the ions' part from the harmonic modes at Γ. One soft mode can dominate that part in a cell.", "known_error": "These weren't themselves checked against measurements. In 356 oxide cells both constants were a median 2% above those of a method in VASP, whose static constant erred by about 25% against measured oxides. That one was 1.6 to 1.8 times too high for five of nine films with much La or Zr, and only 0.4 to 0.6 of the four highest measured constants, those of Nb₂O₅, SrTa₂O₆, LaLuO₃ and a bismuth borate.", "electronic_dielectric_constant": 2.97, "static_dielectric_constant": 6.24, "mean_born_charges_e": {"N": -2.17, "O": -1.85, "Si": 3.25, "Zr": 4.25}}, "run_times": ["r²SCAN+rVV10 relaxation, perturbation theory with a field and Allen–Feldman sums in our DFT code (96 atoms): 403 s on 16 vCPUs (AMD EPYC)."]}